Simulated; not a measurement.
{"formula": "CdSe0.9Te0.1", "space_group": "P6_3mc", "property": "random alloy", "of": {"alloy": "CdSe1-xTex", "x": 0.1}, "method": {"name": "r²SCAN+rVV10 on a special quasirandom cell of 80 atoms, at 0 K and without the entropy of mixing; the gap is HSE06's without spin–orbit coupling, self-consistent on one k-point, plus what a dense mesh adds in the end members, and with degenerate band edges averaged", "program": "The DFT code, and icet 4.0 for the arrangement", "known_error": "In our tests on 14 alloys of tetrahedral semiconductors, the gap (with spin–orbit coupling, where that was calculated) was on average 0.2 eV narrower than the measured one (mostly at low temperature); and six alloys' interaction parameters lay on average 0.03 eV from those fitted to phase diagrams, usually above."}, "notes": ["The cell holds only 4 Te atoms, so it is a rough stand-in for a random alloy, above all for the bowing.", "The distances are means over each shared site's 4 nearest atoms.", "The formation energy is relative to hcp Cd, trigonal Se and trigonal Te.", "Our list of phases has no other structure of this formula, so none was compared."], "values": {"band_gap_eV": 1.53, "band_gap_with_spin_orbit_eV": 1.39, "gap_type": "direct", "valence_top_at": "Γ", "conduction_bottom_at": "Γ", "bowing_at_this_x_eV": 0.67, "bowing_with_spin_orbit_eV": 0.8, "end_members_gaps_in_this_structure_eV": {"CdSe": 1.58, "CdTe": 1.61}, "mixing_energy_meV_per_atom": 3.9, "interaction_parameter_eV_per_shared_site": 0.087, "formation_energy_eV_per_atom": -0.701, "density_g_per_cm3": 5.62, "volume_Å3_per_atom": 28.98, "volume_above_vegards_law_percent": -0.1, "mean_nearest_neighbour_distances_Å": {"Cd–Se": 2.65, "Cd–Te": 2.79}}, "structure": {"cell": {"a": 4.343, "c": 7.095}, "sites": [["Cd", "2b", "1/3", "2/3", 0], [{"Se": 0.9, "Te": 0.1}, "2b", "1/3", "2/3", 0.3755]], "relaxed_in": "r²SCAN+rVV10", "starting_structure": "one between the relaxed CdSe and CdTe, both begun in the structure of CdSe, which is a measured one from the Crystallography Open Database"}, "ground_state": {"method": "r²SCAN+rVV10", "program": "dft", "energy_above_hull_meV_per_atom": 4}, "notes_on_the_results": {"notes": ["The gap with spin–orbit coupling is HSE06's, less the 0.14 eV that the coupling takes from r²SCAN+rVV10's gap in this cell.", "The structure is the supercell's average, in CdSe's symmetry, and the atoms lie up to 0.20 Å from its sites. A learned potential took the relaxation's first steps, and DFT finished it."]}, "run_times": {"this_property": ["r²SCAN+rVV10 single point, 6 runs (4 atoms): from 5 s (320 k-points) to 16 s (108 k-points, spin-polarised) on 4 vCPUs, summing to 57 s.", "r²SCAN+rVV10 relaxation, 2 runs (4 atoms): 16 s (108 k-points, 4 steps) and 21 s (75 k-points, 7 steps) on 4 vCPUs.", "r²SCAN+rVV10 relaxation (80 atoms, 2×2×2 k-mesh, 4 steps): 11 min on 16 vCPUs (AMD EPYC).", "r²SCAN+rVV10 single point with band energies, 6 runs (4 atoms): from 3 s (75 k-points, bands at 3 k-points) to 8 s (108 k-points, bands at 64 k-points) on 4 vCPUs, summing to 35 s.", "r²SCAN+rVV10 single point with band energies (80 atoms, 1 k-point, bands at 1 k-point): 3.0 min on 16 vCPUs (AMD EPYC).", "The learned potential PET-MAD, first guess at the structure, which DFT may not use (4 atoms): 13 s on 4 vCPUs (Intel Xeon).", "The learned potential PET-MAD, relaxations of the shaken end members, with the choice of their supercell (80 atoms): 26 s on 4 vCPUs (Intel Xeon).", "HSE06 single point with band energies, 4 runs (4 atoms, bands at 1 k-point): from 17 s to 44 s (both of those: 20 k-points) on 16 vCPUs, summing to 1.9 min.", "icet and the learned potential PET-MAD, search for a special quasirandom structure, and its relaxation to start DFT from (80 atoms): 45 s on 4 vCPUs (AMD EPYC).", "r²SCAN+rVV10+SOC single point with band energies, 2 runs (4 atoms, 20 k-points, bands at 1 k-point): 15 to 19 s each on 4 vCPUs (AMD EPYC).", "r²SCAN+rVV10+SOC single point with band energies (80 atoms, 1 k-point, bands at 1 k-point): 32 min on 32 vCPUs (AMD EPYC).", "HSE06 single point with unfolded bands (80 atoms, 1 k-point, bands at 1 k-point): 9.6 min on 32 vCPUs (AMD EPYC).", "Together these used 26 vCPU-hours.", "Its runs, timed or not, include those on its pure end members."]}}